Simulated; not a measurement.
{"property": "core-level binding energies and their shifts (XPS)", "surface": "bare monoclinic ZrO₂(-111)", "species": "InMe3 (trimethylindium), adsorbed whole. Its In is bonded to 1 O of the surface; 1 of its C is bonded to 1 Zr of the surface.", "structure_from": "r²SCAN+rVV10 in our DFT code relaxed it, after a search with a learned potential. It's the lowest structure found in which the adsorbate stays whole, and its reactions, which may lead lower, weren't searched for. In that functional it lies at -1.51 eV from the clean slab and the free adsorbate.", "series": ["Core levels after adsorption of the compounds MMe3 on bare monoclinic ZrO₂(-111), changing the central atom M", "Core levels after adsorption of InMe3 on bare oxides, changing the oxide", "Core levels after adsorption of InMe3 on monoclinic ZrO₂(-111), changing how the surface is ended"], "slab": "The slab was cut from the bulk crystal, with 3 trilayers, of which the lowest is held. Its back is bare and relaxed. Here its cell has 72 O, 36 Zr, In, 3 C and 9 H in all, on 1.33 nm², which makes 0.75 of the added species per nm².", "definition": "A binding energy is the energy that takes one electron out of that atom's core shell, with the other electrons relaxed and the nuclei held, as in the main line of an X-ray photoelectron spectrum (XPS). It counts from the clean face's vacuum level, with the substrate's own lines held where they are on the clean face, as spectra are aligned in practice. A measured spectrum counts from the sample's Fermi level, and so lies several eV lower, so it's the distances between the lines here, the substrate's included, that compare with one. A shift is this line less the other, so that a positive one is a higher binding energy. Its initial-state part is the change in the depth of the shell's Kohn–Sham level without a hole, and its final-state part is the rest, which is negative where the hole is better screened. Satellites, multiplets and vibrations are left out.", "method": "Plane-wave PAW DFT in VASP 6.6.1, in r²SCAN, HSE06 and PBEsol, all on that one structure, with a cutoff of 450 eV, real-space projectors, Gaussian smearing of 0.05 eV, the Γ point, and the Coulomb kernel cut off across the vacuum. The PAW files are O, Zr_sv, In_d, C and H. Each energy is the difference of two self-consistent total energies, with and without the hole (ΔSCF). The hole is spherical and has no spin, and the rest of the core is frozen. The runs have no spin. The electron leaves the slab. Our own classical correction turns the thin slab, with a hole in every cell, into a thick solid with one hole. It treats the hole as a charge in a layered dielectric (after Komsa and Pasquarello, Phys. Rev. Lett. 110, 095505, 2013), whose permittivity is the slab's own answer to a field in r²SCAN. With a hole the bands' fillings are held, with few or no empty bands, so VASP's warnings of too few bands and of their order are expected. The energy is minimised until a step gains under 3 meV, or for at most 16 steps (twice, if those still gain over 30), in PBEsol from the ground state's orbitals, and then in each other functional from the last one's. That aims at the state which grows out of the ground state, though where the hole pulls an empty level down, electrons can drift into it. Charges are Bader's, from critic2, and count the hole's own. They're only a rough guide to a shift, since a hole makes its atom's basin swell, and the border between two atoms of one element moves easily. So a species' gain of Bader electrons overstates what the hole draws from the slab, most of all where its atom is bonded to the surface. A bond here is a distance within about 0.4 Å of the sum of two covalent radii.", "scale": "The calculation gives only differences, so each functional is made to match one measured line of each element, which no shift depends on: In 3d5/2 at 443.9 eV from the Fermi level in indium (as given by the X-Ray Data Booklet), with HSE06 made to match r²SCAN on InMe3 gas instead; C 1s at 290.84 eV in CH4 gas (as given by Wang and Chong, 2025); Zr 3d5/2 at 178.8 eV from the Fermi level in zirconium (as given by the X-Ray Data Booklet), with HSE06 made to match r²SCAN on ZrCl4 gas instead; O 1s at 539.9 eV in H2O gas (as given by Ozaki et al., 2016). ", "known_errors": "Our lab check was on OH, water and small molecules on oxides, half of them on TiO₂. r²SCAN missed 14 measured shifts between two lines of one element in one sample by 0.30 eV on average, or 11% of their mean size (HSE06 by 0.31 eV and PBEsol by 0.29 eV), and by 1.1 at most, and had the right sign in 14 of the 14 of 0.2 eV or more. It missed 4 distances between lines of unlike elements by 0.34 eV on average, or 0.16% (HSE06 by 0.26 eV and PBEsol by 0.53 eV), and by 0.5 at most. That met our own marks. It had no case like this one, with such a species on this sort of substrate, so these values' errors may be larger. A transition metal's own line in a compound is less sure: r²SCAN missed 6 measured shifts of Ti, Cr, Fe and Co between gases by 0.45 eV on average, or 18% (HSE06 by 0.30 eV). The scale of In and Zr is set in a metallic crystal, and carries over to other materials less well. On such scales r²SCAN's binding energies of gases were off from measurements by -0.1 to +0.1 eV for Sn, -1.2 to -0.3 eV for Ti, -1.1 to -0.3 eV for Cr, +0.3 to +0.4 eV for Fe and +0.2 to +0.9 eV for Co (at most 0.3%), and no other element was tested. A distance between such a line and another element's has that error too, and shifts between like compounds should be surer. On the molecules by which we chose the PAW files, r²SCAN's shifts differed on average from those of all-electron PySCF, whose whole core relaxes, by 0.04 eV for In (2%; 3 molecules; 0.08 eV in the final-state part alone), 0.05 eV for C (1%; 10 molecules; 0.03 eV in the final-state part alone), 0.05 eV for Zr (2%; 4 molecules; 0.05 eV in the final-state part alone) and 0.03 eV for O (2%; 8 molecules; 0.05 eV in the final-state part alone). In tests on a few insulators and semiconductors, a line moved by 0.03 eV on average and 0.16 at most with the holes twice as far apart, at the same coverage (21 holes, in PBEsol); by 0.03 eV on average and 0.10 at most with a thicker slab (9 holes, in PBEsol); by 0.01 eV on average and 0.08 at most with a finer k-mesh (15 holes, in PBEsol); by 0.03 eV on average and 0.13 at most with a cutoff of 600 eV and exact projectors (9 holes, in r²SCAN). Between our thin slabs of one compound, the distance of the substrate's own lines from each other varies by up to about 0.4 eV (0.7 in SrTiO₃). No shift of a surface species from a free molecule was checked against measurements, and such a one also has the error of the face's vacuum level. The lines are for this coverage, and include the field of the species in the other cells. In three PBEsol tests outside metals, a quarter of the coverage moved a line by 0.14 to 0.37 eV, or 14 to 27% of the species' change to the vacuum level. A line also depends on its structure: bonds 0.02 Å shorter moved one molecule's Hf 4f by 0.22 eV.", "substrate": {"about": "Its own lines are of a hole on one atom near the clean slab's middle, which is only 4 Å under its outermost atoms, moved by their initial-state shifts to the mean of that element's atoms there.", "binding_energy_eV": {"Zr 3d5/2": {"r²SCAN": 186.73, "HSE06": 186.76, "PBEsol": 186.43}, "O 1s": {"r²SCAN": 535.15, "HSE06": 535.18, "PBEsol": 535.34}}, "standard_deviation_of_those_atoms'_levels_in_r²SCAN_eV": {"Zr": 0.09, "O": 0.29}, "electronic_permittivity_in_the_slab's_middle_in_r²SCAN": 4.9, "change_of_the_vacuum_level_from_the_clean_face's_in_r²SCAN_eV": 0.03}, "lines": [{"line": "In 3d5/2", "atom": "In1", "which_is": "In in InMe3, bonded to 3 C, and to O of the surface", "atoms_like_it_with_itself": 1, "bond_lengths_ang": {"C": [2.16, 2.19, 2.27], "surface O": [2.18]}, "height_over_the_clean_face's_outermost_heavy_atom_ang": 2.0, "binding_energy_eV": {"r²SCAN": 448.8, "HSE06": 448.81, "PBEsol": 448.81}, "shifts": [{"from": "free InMe3's In bonded to 3 C", "eV": {"r²SCAN": -1.69, "HSE06": -1.69, "PBEsol": -1.7}, "initial-state_part_in_r²SCAN_eV": -0.4, "final-state_part_in_r²SCAN_eV": -1.29}], "in_r²SCAN": {"bader_charge_without_and_with_the_hole_e": [1.34, 1.71], "species'_gain_of_bader_electrons_with_the_hole": 0.18, "correction_for_the_hole's_images_already_included_eV": 2.67}}, {"line": "C 1s", "atom": "C2", "which_is": "C in InMe3, bonded to 3 H and In, and to Zr of the surface", "atoms_like_it_with_itself": 1, "bond_lengths_ang": {"H": [1.09, 1.1, 1.1], "In": [2.27], "surface Zr": [2.76]}, "height_over_the_clean_face's_outermost_heavy_atom_ang": 1.8, "binding_energy_eV": {"r²SCAN": 288.38, "HSE06": 288.44, "PBEsol": 288.49}, "shifts": [{"from": "free InMe3's C bonded to 3 H and In", "eV": {"r²SCAN": -0.97, "HSE06": -0.95, "PBEsol": -0.99}, "initial-state_part_in_r²SCAN_eV": 0.29, "final-state_part_in_r²SCAN_eV": -1.26}], "in_r²SCAN": {"bader_charge_without_and_with_the_hole_e": [-0.46, -1.23], "species'_gain_of_bader_electrons_with_the_hole": 0.16, "correction_for_the_hole's_images_already_included_eV": 2.63}}, {"line": "C 1s", "atom": "C3", "which_is": "C in InMe3, bonded to 3 H and In", "atoms_like_it_with_itself": 1, "bond_lengths_ang": {"H": [1.09, 1.09, 1.09], "In": [2.16]}, "height_over_the_clean_face's_outermost_heavy_atom_ang": 3.3, "binding_energy_eV": {"r²SCAN": 288.33, "HSE06": 288.36, "PBEsol": 288.44}, "shifts": [{"from": "free InMe3's C bonded to 3 H and In", "eV": {"r²SCAN": -1.02, "HSE06": -1.03, "PBEsol": -1.03}, "initial-state_part_in_r²SCAN_eV": -0.09, "final-state_part_in_r²SCAN_eV": -0.93}], "in_r²SCAN": {"bader_charge_without_and_with_the_hole_e": [-0.38, -1.2], "species'_gain_of_bader_electrons_with_the_hole": 0.12, "correction_for_the_hole's_images_already_included_eV": 2.87}}, {"line": "C 1s", "atom": "C4", "which_is": "C in InMe3, bonded to 3 H and In", "atoms_like_it_with_itself": 1, "bond_lengths_ang": {"H": [1.09, 1.09, 1.1], "In": [2.19]}, "height_over_the_clean_face's_outermost_heavy_atom_ang": 1.8, "binding_energy_eV": {"r²SCAN": 288.52, "HSE06": 288.57, "PBEsol": 288.6}, "shifts": [{"from": "free InMe3's C bonded to 3 H and In", "eV": {"r²SCAN": -0.83, "HSE06": -0.82, "PBEsol": -0.86}, "initial-state_part_in_r²SCAN_eV": 0.41, "final-state_part_in_r²SCAN_eV": -1.24}], "in_r²SCAN": {"bader_charge_without_and_with_the_hole_e": [-0.4, -1.18], "species'_gain_of_bader_electrons_with_the_hole": 0.13, "correction_for_the_hole's_images_already_included_eV": 2.65}}, {"line": "Zr 3d5/2", "atom": "Zr5", "which_is": "surface Zr bonded to 6 O, and to C of the species", "atoms_like_it_with_itself": 1, "bond_lengths_ang": {"O": [2.05, 2.07, 2.12, 2.24, 2.24, 2.28], "species C": [2.76]}, "height_over_the_clean_face's_outermost_heavy_atom_ang": -0.8, "binding_energy_eV": {"r²SCAN": 186.78, "HSE06": 186.83, "PBEsol": 186.45}, "shifts": [{"from": "the substrate's own line", "eV": {"r²SCAN": 0.05, "HSE06": 0.07, "PBEsol": 0.02}, "initial-state_part_in_r²SCAN_eV": 0.08, "final-state_part_in_r²SCAN_eV": -0.03}], "in_r²SCAN": {"bader_charge_without_and_with_the_hole_e": [2.64, 2.65], "correction_for_the_hole's_images_already_included_eV": 2.32}}, {"line": "O 1s", "atom": "O6", "which_is": "surface O bonded to 2 Zr, and to In of the species", "atoms_like_it_with_itself": 1, "bond_lengths_ang": {"Zr": [2.02, 2.07], "species In": [2.18]}, "height_over_the_clean_face's_outermost_heavy_atom_ang": 0.0, "binding_energy_eV": {"r²SCAN": 534.52, "HSE06": 534.49, "PBEsol": 534.71}, "shifts": [{"from": "the substrate's own line", "eV": {"r²SCAN": -0.63, "HSE06": -0.68, "PBEsol": -0.62}, "initial-state_part_in_r²SCAN_eV": -0.7, "final-state_part_in_r²SCAN_eV": 0.07}], "in_r²SCAN": {"bader_charge_without_and_with_the_hole_e": [-1.28, -0.8], "correction_for_the_hole's_images_already_included_eV": 2.36}}], "agreement_of_the_functionals": {"shifts_whose_sign_they_agree_on": 5, "shifts_whose_sign_they_disagree_on": 0, "other_shifts_within_0.1_eV_of_zero_in_one_or_more": 1, "their_mean_span": "0.04 eV, or 4% of the shifts' mean size"}, "clean_face's_top_atoms'_binding_energies_in_r²SCAN_eV": ["O bonded to 2 Zr, 0.0 Å deep: 534.21", "Zr bonded to 6 O, 1.4 Å deep: 186.75", "O bonded to 3 Zr, 0.4 Å deep: 534.88", "Zr bonded to 7 O, 1.4 Å deep: 186.50", "O bonded to 4 Zr, 2.1 Å deep: 535.05", "O bonded to 3 Zr, 0.9 Å deep: 534.73", "O bonded to 3 Zr, 2.5 Å deep: 534.99"], "structure": {"about": "In Å, with z along the outward normal. The atoms with lines are numbered, and the rest of the species and the slab's nearest atoms follow.", "cell_ang": [[11.97, 0.0, 0.0], [-4.981, 11.115, 0.0], [0.0, 0.0, 24.0]], "atoms": ["In1 0.00 0.00 0.00", "C2 -1.65 1.55 -0.17", "C3 1.59 0.65 1.31", "C4 -0.80 -2.03 -0.15", "Zr5 -0.85 1.49 -2.81", "O6 0.78 0.52 -1.97", "H -2.07 1.27 0.80", "H -2.53 1.49 -0.83", "H -1.37 2.60 -0.08", "H 1.42 0.37 2.34", "H 1.69 1.74 1.25", "H 2.53 0.21 0.98", "H -0.79 -2.57 0.80", "H -1.84 -2.00 -0.48", "H -0.19 -2.64 -0.83", "Zr 1.85 -0.28 -3.48", "O 0.12 0.71 -4.44", "O 0.49 3.13 -2.87", "O -2.67 1.56 -4.11", "O -1.96 3.41 -2.49", "O -2.01 -0.46 -2.60", "O 0.62 -1.93 -3.18", "Zr -1.43 -2.51 -3.10", "O -0.17 -4.28 -2.92", "O -2.63 -4.08 -2.44", "O 2.85 1.65 -3.94", "O 3.69 -0.35 -2.44", "Zr -3.90 -0.04 -3.42", "Zr 1.75 -3.74 -3.43", "O -5.04 1.77 -3.15", "Zr -0.75 4.93 -3.16", "Zr -3.84 3.46 -3.43"]}, "run_times": ["the ground state of a slab in VASP, in PBEsol and then r²SCAN and then HSE06, with its answer to a field (121 atoms): 4,401 s on 16 vCPUs (AMD EPYC).", "a core hole of a slab in VASP, in PBEsol and then r²SCAN and then HSE06, 6 runs (121 atoms): 1,663 to 2,783 s each on 16 vCPUs (AMD EPYC, Intel Xeon)."]}